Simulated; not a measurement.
{"formula": "WNi2Rh2", "space_group": "C2/m", "property": "Bader charges", "method": {"name": "r²SCAN, with Bader's analysis of the density", "program": "our DFT code", "known_error": "In our tests on over 100 crystals, our DFT code's and VASP's mean charges of an element differed by 0.01 e in the median, and by about 0.3 e at most, in perchlorates, where our DFT code's match a calculation with all the electrons."}, "notes": ["A Bader charge is not an oxidation state: in a salt it's usually smaller, and in an alloy it also counts how the atoms share the space.", "Our own script averages the atoms' charges, and gives any maximum of the density on a bond between two like atoms of a non-metal or metalloid to those atoms.", "Electrons between the atoms, as in an electride, count as an atom's unless the density has a maximum there.", "The values leave out spin–orbit coupling."], "caution": "The crystal's structure or ground state is in some doubt; see the notes after the results.", "structure": {"cell": {"a": 8.327, "b": 3.677, "c": 5.848, "beta": 134.12}, "sites": [["W", "2a", 0, 0, 0], ["Ni", "4i", 0.2029, 0, 0.8118], ["Rh", "4i", 0.4046, 0, 0.6052]], "relaxed_in": "r²SCAN", "starting_structure": "a calculated one from the Alexandria database"}, "values": {"mean_charges_e": {"W": 0.98, "Ni": -0.07, "Rh": -0.42}, "mean_basin_volumes_Å3": {"W": 13.3, "Ni": 10.9, "Rh": 14.6}}, "ground_state": {"method": "r²SCAN", "program": "our DFT code", "energy_above_hull_meV_per_atom": 93, "magnetic_order": "ferromagnetic"}, "notes_on_the_results": {"notes": ["The remaining notes are on the crystal's structure and ground state.", "DFT often gives a metal weak moments that the real one lacks, so this one's may not be real."]}, "run_times": {"this_property": ["Our DFT code, r²SCAN single point with Bader charges (5 atoms, 1,296 k-points, spin-polarised): 20 s on 16 vCPUs (AMD EPYC)."]}}